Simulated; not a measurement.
{"formula": "Fe10O11", "space_group": "P-1", "property": "a calculation that gave no result", "of": {"calculation": "a slab", "settings": {"faces": 3, "most_electrons": 3000, "hybrid_electrons": 1650, "states": true, "thickness": 12, "hybrid": true}, "face": "(1 0 -1)", "cut": "1 of 2"}, "method": {"name": "a slab, for the crystal as relaxed in r²SCAN+U (U = 2.5 eV on Fe)", "program": "dft"}, "notes": ["Those differ slightly, which adds to the error of any difference between the runs, and can by itself fail a check.", "The remaining notes are on the crystal's structure and ground state.", "In our tests on oxides, the gap in r²SCAN with a U missed measured ones by 0.5 eV on average, and was about as often too wide as too narrow.", "r²SCAN+U can choose the wrong magnetic order, or give one to a crystal that really has none."], "caution": "The crystal's structure or ground state is in some doubt; see the notes after the results.", "structure": {"cell": {"a": 6.68, "b": 6.841, "c": 10.635, "alpha": 97.2, "beta": 103.52, "gamma": 108.25}, "sites": [["Fe", "1a", 0, 0, 0], ["Fe", "1b", 0, 0, 0.5], ["Fe", "2i", 0.082, 0.4416, 0.1353], ["Fe", "2i", 0.0914, 0.4642, 0.6416], ["Fe", "2i", 0.1675, 0.9157, 0.2763], ["Fe", "2i", 0.2627, 0.3609, 0.4033], ["Fe", "2i", 0.2736, 0.3484, 0.91], ["Fe", "2i", 0.3529, 0.8157, 0.5495], ["Fe", "2i", 0.369, 0.8248, 0.0515], ["Fe", "2i", 0.4429, 0.2581, 0.6867], ["Fe", "2i", 0.4694, 0.2695, 0.1853], ["O", "2i", 0.027, 0.7178, 0.5485], ["O", "2i", 0.0629, 0.739, 0.0756], ["O", "2i", 0.1321, 0.1843, 0.7024], ["O", "2i", 0.1514, 0.171, 0.1971], ["O", "2i", 0.2378, 0.6537, 0.3366], ["O", "2i", 0.2265, 0.608, 0.8395], ["O", "2i", 0.3184, 0.0856, 0.4675], ["O", "2i", 0.3456, 0.1189, 0.9941], ["O", "2i", 0.397, 0.5294, 0.1183], ["O", "2i", 0.428, 0.5547, 0.6224], ["O", "2i", 0.4785, 0.0094, 0.2516]], "relaxed_in": "r²SCAN+U (U = 2.5 eV on Fe)", "starting_structure": "a calculated one from the Materials Project"}, "ground_state": {"method": "r²SCAN+U", "program": "dft", "energy_above_hull_meV_per_atom": 41, "magnetic_order": "antiferromagnetic"}, "notes_on_the_results": {"notes": ["The slab of (1 0 -1) gave no values. A run needed more time or memory than it was given.", "The remaining notes are on the crystal's structure and ground state.", "The lowest calculated mixture of competing phases rests on the fitted energy of Fe, with which that metal's compounds are usually off by 0.1 eV for each of its atoms, and seldom by over 0.3. Alloys and other metal-rich compounds of Fe are left out in r²SCAN+U, and one of them might lower the mixture."]}, "run_times": {"this_calculation": ["The learned potential PET-OMat, first guess at the structure, which DFT may not use (84 atoms): 9 s on 4 vCPUs (Intel Xeon).", "The learned potential PET-OMat, screening and relaxations of candidate slabs, 6 runs: from 10 s (at most 96 atoms) to 8.7 min (at most 185 atoms, 6 faces) on 16 vCPUs (AMD EPYC), summing to 22 min.", "r²SCAN+U single point, 2 runs (252 atoms, spin-polarised, cell with vacuum): 30 min (15 k-points) and 59 min (6 k-points) on 32 vCPUs (Intel Xeon).", "r²SCAN+U single point, 3 runs (spin-polarised): from 29 s (84 atoms, 18 k-points) to 15 min (168 atoms, 15 k-points, cell with vacuum) on 16 vCPUs, summing to 19 min.", "r²SCAN+U relaxation in a fixed cell, 2 runs (spin-polarised, cell with vacuum): 61 min (168 atoms, 6 k-points, 9 steps) and 85 min (252 atoms, 8 k-points, 10 steps) on 32 vCPUs (Intel Xeon).", "r²SCAN+U relaxation in a fixed cell, 2 runs (84 atoms, spin-polarised, 6 steps): 9.3 min (18 k-points) and 30 min (60 k-points) on 16 vCPUs (Intel Xeon).", "r²SCAN+U single point with band energies (252 atoms, 15 k-points, bands at 17 k-points, spin-polarised, cell with vacuum): 55 min on 32 vCPUs (Intel Xeon).", "r²SCAN+U single point with band energies, 2 runs (84 atoms, bands at 1 k-point, spin-polarised): 22 s (6 k-points) and 28 s (12 k-points) on 16 vCPUs (AMD EPYC).", "r²SCAN+U single point, with its SCF unconverged, 4 runs (252 atoms, 4 k-points, spin-polarised, cell with vacuum): 2.5 to 4.0 h each on 32 vCPUs, summing to 12 h.", "r²SCAN+U single point, out of memory, 2 runs (252 atoms, 4 k-points, spin-polarised, cell with vacuum): 54 to 67 s each on 32 vCPUs (Intel Xeon).", "r²SCAN+U relaxation in a fixed cell, with its SCF unconverged, 2 runs (168 atoms, 4 k-points, spin-polarised, cell with vacuum): 53 to 87 min each on 32 vCPUs (Intel Xeon).", "r²SCAN+U relaxation in a fixed cell, out of memory (168 atoms, 4 k-points, spin-polarised, cell with vacuum): 17 s on 32 vCPUs (AMD EPYC).", "HSE06 single point with band energies (84 atoms, 6 k-points, bands at 3 k-points, spin-polarised): 3.8 min on 32 vCPUs (AMD EPYC).", "PBEsol+U single point, 2 runs (84 atoms, 4 k-points, spin-polarised): 28 to 32 s each on 16 vCPUs (AMD EPYC).", "PBEsol+U search for the lowest filling of the orbitals (84 atoms, 4 k-points, spin-polarised, light settings): 14 min on 16 vCPUs (AMD EPYC).", "HSE06 single point with band energies (84 atoms, 6 k-points, bands at 3 k-points, spin-polarised): 3.5 h on 32 vCPUs (AMD EPYC).", "Together these used 764 vCPU-hours."]}}